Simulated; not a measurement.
{"formula": "NiCrO(PO4)", "space_group": "C2/c", "property": "band gap and magnetic moments under pressure", "method": {"name": "r²SCAN+U (U = 2.4 eV on Ni and 1 eV on Cr), from cells of slightly less and more volume with the shape and atoms relaxed, at 0 K", "program": "dft", "known_error": "In our tests of r²SCAN on nine mostly stiff crystals without moments, the gap's dE/d ln V was on average 1.0 eV from the measured one and its dE/dP 7 meV per GPa, though a soft crystal's error per GPa can be many times that, and those tests say nothing of a magnet's slopes."}, "notes": ["The remaining notes are on the crystal's structure and ground state.", "In our tests on oxides, the gap in r²SCAN with a U missed measured ones by 0.5 eV on average, and was about as often too wide as too narrow.", "r²SCAN+U can choose the wrong magnetic order, or give one to a crystal that really has none."], "caution": "The crystal's structure or ground state is in some doubt; see the notes after the results.", "values": {"gap_slope_with_pressure_meV_per_GPa": 10.3, "gap_slope_with_log_volume_eV": -1.8, "least_direct_gap_slope_with_log_volume_eV": -1.8, "log_moment_slope_with_log_volume": 0.19, "hydrostatic_bulk_modulus_GPa": 174}, "structure": {"cell": {"a": 7.515, "b": 7.532, "c": 7.095, "beta": 121.72}, "sites": [["Ni", "4a", 0, 0, 0], ["Cr", "4c", 0.25, 0.25, 0], ["P", "4e", 0, 0.3778, 0.25], ["O", "4e", 0, 0.8623, 0.25], ["O", "8f", 0.0672, 0.2552, 0.1259], ["O", "8f", 0.1874, 0.4977, 0.4005]], "relaxed_in": "r²SCAN+U (U = 2.4 eV on Ni and 1 eV on Cr)", "starting_structure": "a calculated one from the Materials Project"}, "ground_state": {"method": "r²SCAN+U", "program": "dft", "energy_above_hull_meV_per_atom": 0, "band_gap_eV": 2.49, "magnetic_order": "ferrimagnetic"}, "notes_on_the_results": {"notes": ["With 2% less and more volume (steps of 0.02 in ln V), and the shape and atoms relaxed, in the same magnetic order, the pressure changes by +3.61 and −3.37 GPa, which is a bulk modulus of 174 GPa. Each 1% of volume changes a by 0.23%, b by 0.30% and c by 0.39%, and the angles too.", "The r²SCAN+U gap changes by +34 meV when squeezed and by −38 meV when stretched, so dE/d ln V is −1.80 eV and dE/dP is 10.3 meV per GPa.", "The gap stays direct, so the least direct gap has nearly the same slope.", "The integral of the spin density's size, which is 0.62 μB per atom, changes by −0.38% when squeezed and by +0.37% when stretched, so d ln m/d ln V is 0.19. The net moment doesn't change.", "The remaining notes are on the crystal's structure and ground state.", "In rougher runs, whose k-points may differ, another magnetic order lies only 1.0 meV per Ni or Cr atom above the one that is given, and has a gap in r²SCAN+U that is about 0.5 eV wider."]}, "run_times": {"this_property": ["r²SCAN+U relaxation in a fixed cell, 7 runs (16 atoms, 243 k-points, spin-polarised): from 27 s (2 steps) to 51 s (4 steps) on 16 vCPUs (AMD EPYC), summing to 4.7 min.", "r²SCAN+U single point with band energies, 3 runs (16 atoms, 243 k-points, bands at 44 k-points, spin-polarised): 18 to 25 s each on 16 vCPUs (AMD EPYC), summing to 66 s.", "Together these used 93 vCPU-minutes."]}}